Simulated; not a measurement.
{"formula": "CaAg5Al7", "space_group": "Imm2", "property": "orbital make-up of the electronic states", "method": {"name": "r²SCAN, with Löwdin's projections of the states", "program": "our DFT code", "known_error": "In our tests on 61 crystals, our DFT code and VASP agreed within 0.05 eV on a centre and 1 point on a share nine times in ten, but another choice of orbitals often changes a share by 10 to 60% of itself, and typically moves a centre by 0.1 eV, or by 0.3 for an early metal's d and 0.7 for a metal's p."}, "notes": ["Our DFT code projects the states on free atoms' orbitals, made orthogonal by Löwdin's method, and our own script averages over energy, so counts and shares are approximate.", "A shell's centre is the mean energy of the middle 80% of its filled states, over all its element's atoms, and its marks are the means around their 10% and 90% points. Its count includes its share of the bonds, so a formally empty shell has one too.", "Energies are from the Fermi level, and states are counted down to −12 eV, or −17 for Al 3p. A shell may have gaps between its marks, so its centre is a mean and needn't be a level. Weight in a distant band can pull a mark far out, and the centre too.", "Densities of states are of both spins, and are converged to about 5%, except beside narrow peaks and in dips. Those at the Fermi level are averaged over about 0.1 eV, so beside a steep edge they take in its tail.", "The rest of the states lies in shells that aren't named, such as most elements' outer s, or in no orbital, as between the atoms. Most metals' empty p shells aren't projected on, so their neighbours' counts and shares take in part of that weight.", "The empty d shell of Ca is projected on for the shares, and not for the counts.", "The d shell of Ca is wide enough to take in part of the neighbours' states, so its weight at the Fermi level can be too high."], "structure": {"cell": {"a": 5.495, "b": 9.216, "c": 9.086}, "sites": [["Ca", "2a", 0, 0, 0], ["Ag", "2b", 0, 0.5, 0.2945], ["Ag", "8e", 0.2488, 0.2578, 0.7462], ["Al", "2a", 0, 0, 0.3555], ["Al", "2a", 0, 0, 0.6472], ["Al", "2b", 0, 0.5, 0.7289], ["Al", "4d", 0, 0.2787, 0.4954], ["Al", "4d", 0, 0.355, 0.0062]], "relaxed_in": "r²SCAN", "starting_structure": "a calculated one from the Alexandria database"}, "values": {"filled_shells": {"Ag 4d": {"electrons_per_atom": 9.7, "centre_eV": -5.99, "lower_mark_eV": -7.3, "upper_mark_eV": -4.6}, "Al 3p": {"electrons_per_atom": 2.4, "centre_eV": -3.74, "lower_mark_eV": -7.9, "upper_mark_eV": -0.8}}, "states_at_the_fermi_level_per_eV_per_atom": 0.24, "mean_states_per_eV_per_atom_in_ranges_from_the_fermi_level": {"−1.5 to 0 eV": 0.29, "−0.3 to 0 eV": 0.25, "0 to 0.3 eV": 0.24, "0 to 1.5 eV": 0.28}, "shares_at_the_fermi_level_percent": {"Al 3p": 53, "Ca 3d": 11, "Ag 4d": 8, "the rest": 28}, "states_at_the_fermi_level_per_eV_per_atom_of_its_element": {"Ca 3d": 0.35, "Ag 4d": 0.047, "Al 3p": 0.24}}, "ground_state": {"method": "r²SCAN", "program": "our DFT code", "energy_above_hull_meV_per_atom": 13, "magnetic_order": "none"}, "notes_on_the_results": {"notes": ["Within 1.5 eV of the Fermi level the density of states, per eV and atom and averaged over about 0.1 eV, is highest (0.44) at −1.45 eV. Within 1.5 eV of the Fermi level it is lowest (0.22) at +0.60 eV."]}, "run_times": {"this_property": ["Our DFT code, r²SCAN single point with density of states, 2 runs (13 atoms, 8×8×8 k-mesh, 14×14×14 k-mesh for the density of states): 88 to 89 s each on 16 vCPUs (AMD EPYC).", "Of these, the runs added for the analysis of the shells (methods run: r²SCAN) used 23 vCPU-minutes.", "Of these, the runs added for the analysis of the Fermi level (methods run: r²SCAN) used 24 vCPU-minutes.", "A calculation may also rest on runs that weren't added for it."]}}